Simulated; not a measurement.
{"formula": "Fe2RuRh9", "space_group": "P4/mmm", "property": "electric field gradients and quadrupole couplings", "method": {"name": "r²SCAN", "program": "dft", "known_error": "In our tests on 74 crystals, none a known magnet or with a U, 83 quadrupole couplings lay typically 10% from the measured ones, but small ones can be far off, and in four salts with nearly degenerate d orbitals Fe's Mössbauer splittings were mostly 1.6 to 3 times too large."}, "notes": ["The gradients are those of the magnetic state, whose order, uneven filling of the orbitals or slight distortion can give a site a gradient or an asymmetry that the structure's symmetry forbids.", "The remaining notes are on the crystal's structure and ground state.", "r²SCAN puts the magnetic metals Cr, Fe and Co too low in energy beside many of their compounds, so one that has been made can seem unstable, most of all where that element is among its competing phases.", "r²SCAN can give a metal moments that are too large, or that the real one lacks, and can choose the wrong order."], "caution": "Some of these results are doubtful; see the notes after them.", "values": {"sites": null}, "structure": {"cell": {"a": 3.784, "c": 11.347}, "sites": [["Fe", "2g", 0, 0, 0.3378], ["Ru", "1a", 0, 0, 0], ["Rh", "1c", 0.5, 0.5, 0], ["Rh", "2e", 0, 0.5, 0.5], ["Rh", "2h", 0.5, 0.5, 0.3332], ["Rh", "4i", 0, 0.5, 0.1659]], "relaxed_in": "r²SCAN", "starting_structure": "a calculated one from the Alexandria database"}, "ground_state": {"method": "r²SCAN", "program": "dft", "energy_above_hull_meV_per_atom": 21, "magnetic_order": "antiferromagnetic"}, "notes_on_the_results": {"notes": ["The gradients are for atoms at rest. Vzz is the tensor's principal value of largest size, in 10²¹ V/m², and η its asymmetry. C_Q is the size of eQVzz/h, for ¹⁰¹Ru, which has spin 5/2 and Q = +460 mb (Stone, IAEA, INDC(NDS)-0833, 2021). A site's number counts its element's sites in the structure's order. None is given as a value, since a gradient at Ru didn't settle.", "The gradient at Ru didn't settle, since its Vzz of about −0.74 changes by 0.19 on a coarser mesh of k-points.", "Vzz at other sites: Fe +0.11, Rh1 −1.11, Rh2 +1.06, Rh3 −0.81, Rh4 −0.83.", "At another element's site that isn't called unsure, a coarser mesh of k-points may change the gradient by up to a quarter, or by 0.04 × 10²¹ V/m² where it is small."]}, "run_times": {"this_property": ["r²SCAN single point with electric field gradients, 2 runs (12 atoms, spin-polarised): 50 s (486 k-points) and 2.0 min (1,152 k-points) on 16 vCPUs (AMD EPYC)."]}}